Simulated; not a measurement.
{"film": "amorphous In–Ga–Zn oxide (In:Ga:Zn = 2:1:2)", "defect": "none", "method": "Plane-wave PAW DFT in VASP 6.6.1, with the potentials In_d, Ga_d_GW, Zn, O and H, at 450 eV, in a periodic amorphous cell of about 72 metal atoms, made self-consistent at the one k-point (¼, ¼, ¼). Each run begins with a rough one in PBEsol, which in a charged cell gives a BRMIX warning, as it starts from neutral atoms. Every run is a single point at a structure that r²SCAN relaxed in our DFT code, in a cell that a learned potential had quenched. r²SCAN and LAK are meta-GGAs, and HSE06 is a screened hybrid. A quadrupole coupling, as NMR sees it, is C_Q = eQV_zz/h, where V_zz is the largest principal value in size of the electric field gradient at the nucleus, with the atoms at rest and no spin. η is that tensor's asymmetry, from 0 to 1, and near 1 the sign of C_Q means little. Q is 2.85783 for ²H, −25.58 for ¹⁷O, 772 for ¹¹⁵In, 107 for ⁷¹Ga and 122 for ⁶⁷Zn, in mb (Pyykkö, Mol. Phys. 116, 1328, 2018), the last good to 8%. The cores are frozen, so their polarisation is left out. Semicore r²SCAN frees the s and p shells under the metals' d shells, with their _sv_GW potentials at 520 eV. In, Ga and Zn count as bonded to O within 2.65, 2.35 and 2.5 Å, and to H within 2.45, 2.2 and 2.25, and H to O within 1.3.", "film's_making": "The film is modelled by 7 cubic, periodic and stoichiometric cells of 161 atoms, with no surface and no hydrogen of their own. A learned potential cooled each from a melt, at 10 K/ps from 1,900 to 700 K, at no pressure. 1 more of this film's cells was dropped for beginning to crystallise. r²SCAN relaxed the cells to zero pressure, though a cube keeps a shear stress of about 1 GPa, and aged them: it put a vacancy (neutral, and +2) or a proton at each O, or a hydride beside each metal atom, relaxed, undid that and relaxed again, and kept any form that was over 0.04 eV lower with no O–O or metal–metal bond. A wider search can still find lower ones. A sputtered or ALD film isn't made so, and its structure may differ.", "known_errors": "Against PySCF's r²SCAN with all electrons in 11 small molecules, the gradients at In, Ga and Zn were on average 10 to 12% too small with the usual potentials, and 2 to 4% with semicore ones, which free the next s and p shells. With either they were about 4% too small at O, and 3% too large at H. In four cells of amorphous InGaZnO₄, semicore potentials raised In's by 10%, Ga's by 9% and Zn's by 4%. No value here is corrected for that. In five defects' cells with the usual potentials, a cutoff of 600 eV or four k-points moved an element's in r²SCAN by under 1% on average. No larger cell was tried, and no second code has repeated a film.", "lab_check": "Against seven measured couplings of Zn, Ga and O in crystalline oxides and hydroxides, r²SCAN's median miss was 20%, which misses our bar of 15%, LAK's 20% and HSE06's 18%. r²SCAN's were 20 to 26% too small at three Ga, 43% at the one Zn, and up to 17% too large at three O. With semicore potentials, which we tried afterwards, its median miss was 18%. We found none at In or H, or in a film.", "series": "Quadrupole couplings: perfect cells of amorphous In–Ga–Zn oxide (In:Ga:Zn = 2:1:2)", "cell": {"name": "cell 3", "atoms": "In28 Ga14 Zn28 O91", "side_Å": 12.62, "film's_density_g/cm³": 6.03}, "¹¹⁵In": {"columns": "the atom (and its neighbours), its shortest and longest bonds in Å, C_Q in MHz in r²SCAN, LAK, HSE06 and semicore r²SCAN, and η in r²SCAN", "rows": ["0 (5 O) 2.04 2.26 301 298 320 336 0.73", "1 (6 O) 2.08 2.31 120 119 127 134 0.19", "2 (6 O) 2.09 2.40 158 158 169 179 0.94", "3 (6 O) 2.09 2.61 -244 -244 -258 -251 0.37", "4 (5 O) 2.05 2.33 -290 -288 -309 -321 0.34", "5 (5 O) 2.04 2.36 -193 -191 -206 -206 0.47", "6 (6 O) 2.09 2.28 -100 -100 -106 -125 0.72", "7 (5 O) 2.09 2.24 -165 -164 -175 -178 0.70", "8 (6 O) 2.05 2.63 -265 -264 -282 -293 0.49", "9 (6 O) 2.10 2.60 -117 -115 -123 128 0.96", "10 (5 O) 2.09 2.18 171 170 181 198 0.78", "11 (5 O) 2.09 2.18 295 292 309 318 0.32", "12 (6 O) 2.07 2.49 -259 -258 -272 -279 0.18", "13 (6 O) 2.12 2.24 -177 -176 -188 -191 0.49", "14 (5 O) 2.05 2.17 125 -124 -131 -136 1.00", "15 (6 O) 2.13 2.26 -188 -186 -198 -204 0.24", "16 (5 O) 2.08 2.20 -167 -166 -176 -171 0.58", "17 (6 O) 2.12 2.26 -85 -83 -89 -100 0.71", "18 (5 O) 2.06 2.19 271 269 287 290 0.79", "19 (5 O) 2.09 2.20 121 121 129 140 0.88", "20 (6 O) 2.08 2.24 -147 -146 -155 -154 0.38", "21 (5 O) 2.07 2.51 -219 -217 -230 -232 0.92", "22 (6 O) 2.08 2.37 288 287 304 306 0.90", "23 (6 O) 2.11 2.30 192 191 202 212 0.68", "24 (5 O) 2.10 2.15 205 201 214 230 0.21", "25 (5 O) 2.02 2.27 -199 -198 -208 -213 0.90", "26 (6 O) 2.16 2.29 134 133 140 150 0.13", "27 (6 O) 2.08 2.50 211 209 222 226 0.72"], "mean_size_of_C_Q_MHz": {"all": {"r²SCAN": 193, "LAK": 192, "HSE06": 204, "semicore r²SCAN": 211}, "the 13 with 5 O": {"r²SCAN": 209, "LAK": 208, "HSE06": 221, "semicore r²SCAN": 229}, "the 15 with 6 O": {"r²SCAN": 179, "LAK": 178, "HSE06": 189, "semicore r²SCAN": 196}}}, "⁷¹Ga": {"columns": "the atom (and its neighbours), its shortest and longest bonds in Å, C_Q in MHz in r²SCAN, LAK, HSE06 and semicore r²SCAN, and η in r²SCAN", "rows": ["28 (4 O) 1.79 1.91 -25.1 -25.3 -26.2 -27.4 0.53", "29 (4 O) 1.81 1.86 -12.3 -12.4 -13.0 -13.0 0.14", "30 (5 O) 1.86 2.06 -12.7 -12.9 -13.1 -14.0 0.76", "31 (4 O) 1.83 1.87 -9.0 -9.0 -9.4 -10.1 0.93", "32 (5 O) 1.90 1.95 19.0 19.0 19.7 20.9 0.04", "33 (4 O) 1.84 1.97 27.8 28.0 28.6 29.9 0.47", "34 (4 O) 1.83 1.92 15.5 15.5 16.3 -17.0 0.97", "35 (4 O) 1.79 1.88 -17.7 -17.7 -18.3 -20.0 0.69", "36 (4 O) 1.83 1.97 26.5 26.8 27.6 28.5 0.77", "37 (4 O) 1.83 1.85 -11.2 -11.1 -11.6 -12.7 0.84", "38 (5 O) 1.88 2.11 -3.6 -3.4 -3.7 4.0 0.93", "39 (5 O) 1.85 2.02 -11.0 -11.0 -11.4 -12.0 0.91", "40 (4 O) 1.80 1.90 19.6 19.7 20.5 21.4 0.45", "41 (4 O) 1.82 1.90 -11.8 -11.7 -12.2 -12.1 0.68"], "mean_size_of_C_Q_MHz": {"all": {"r²SCAN": 15.9, "LAK": 16.0, "HSE06": 16.5, "semicore r²SCAN": 17.3}, "the 10 with 4 O": {"r²SCAN": 17.7, "LAK": 17.7, "HSE06": 18.4, "semicore r²SCAN": 19.2}, "the 4 with 5 O": {"r²SCAN": 11.6, "LAK": 11.6, "HSE06": 12.0, "semicore r²SCAN": 12.7}}}, "⁶⁷Zn": {"columns": "the atom (and its neighbours), its shortest and longest bonds in Å, C_Q in MHz in r²SCAN, LAK, HSE06 and semicore r²SCAN, and η in r²SCAN", "rows": ["42 (4 O) 1.90 2.04 -17.7 -18.0 -18.7 -18.3 0.38", "43 (5 O) 1.99 2.17 -9.9 -10.2 -10.2 -10.8 0.50", "44 (5 O) 1.96 2.46 17.6 18.0 17.7 18.9 0.70", "45 (4 O) 1.95 2.09 18.2 18.7 18.6 18.4 0.93", "46 (4 O) 1.91 2.08 -25.9 -26.2 -26.9 -26.3 0.75", "47 (4 O) 1.93 2.08 -25.5 -25.8 -26.9 -26.8 0.90", "48 (4 O) 1.92 2.06 19.7 20.1 20.1 20.1 0.84", "49 (5 O) 1.93 2.23 35.6 36.3 35.6 36.5 0.38", "50 (4 O) 1.95 2.07 26.4 26.9 26.9 27.7 0.34", "51 (4 O) 1.94 2.11 -22.7 -23.0 -23.8 -23.8 0.66", "52 (5 O) 1.99 2.26 6.7 7.0 7.2 -6.4 0.77", "53 (5 O) 1.95 2.36 20.6 21.0 -21.2 22.2 0.99", "54 (4 O) 1.91 2.06 19.7 20.1 20.0 19.8 0.56", "55 (5 O) 1.91 2.34 -23.9 -24.2 -24.9 -23.7 0.48", "56 (4 O) 1.91 2.10 25.1 25.5 25.3 25.8 0.73", "57 (4 O) 1.95 2.02 -13.8 -14.2 -14.6 -15.2 0.98", "58 (4 O) 1.93 1.97 16.6 16.9 16.9 17.9 0.73", "59 (4 O) 1.95 2.20 27.6 28.3 28.2 28.9 0.28", "60 (4 O) 1.91 2.19 33.8 34.5 34.2 35.8 0.72", "61 (4 O) 1.96 2.04 10.7 11.0 10.9 11.3 0.17", "62 (5 O) 1.94 2.24 -11.7 -12.0 -12.0 -12.7 0.89", "63 (4 O) 1.94 2.06 20.8 21.3 21.0 21.5 0.36", "64 (5 O) 1.97 2.22 -20.3 -20.7 -20.8 -20.5 0.96", "65 (6 O) 2.00 2.49 13.9 14.3 13.9 14.0 0.85", "66 (4 O) 1.90 2.10 -23.8 -24.0 -25.2 -24.7 0.46", "67 (4 O) 1.91 2.03 8.4 8.4 8.5 8.2 0.88", "68 (4 O) 1.94 2.01 -9.2 -9.3 -9.3 10.3 0.93", "69 (4 O) 1.91 2.02 19.8 20.2 20.2 20.3 0.54"], "mean_size_of_C_Q_MHz": {"all": {"r²SCAN": 19.5, "LAK": 19.8, "HSE06": 20.0, "semicore r²SCAN": 20.2}, "the 19 with 4 O": {"r²SCAN": 20.3, "LAK": 20.6, "HSE06": 20.9, "semicore r²SCAN": 21.1}, "the 8 with 5 O": {"r²SCAN": 18.3, "LAK": 18.7, "HSE06": 18.7, "semicore r²SCAN": 19.0}}}, "¹⁷O": {"columns": "the atom (and its neighbours), its shortest and longest bonds in Å, C_Q in MHz in r²SCAN, LAK, HSE06 and semicore r²SCAN, and η in r²SCAN", "rows": ["70 (In2GaZn) 1.86 2.49 3.05 2.94 3.16 3.04 0.48", "71 (In2Zn2) 1.96 2.16 -2.75 2.62 -2.87 -2.74 0.96", "72 (InGaZn2) 1.84 2.34 3.92 3.81 4.04 3.92 0.87", "73 (InGaZn) 1.85 2.19 4.29 3.95 4.54 4.30 0.12", "74 (InGa2) 1.83 2.14 4.81 4.44 5.06 4.83 0.91", "75 (InGa2) 1.83 2.37 5.59 5.20 5.83 5.61 0.12", "76 (InZn3) 1.95 2.17 1.09 1.06 1.18 1.09 0.62", "77 (InZn3) 1.91 2.11 -1.27 -1.17 -1.36 -1.27 0.82", "78 (In2GaZn) 1.91 2.25 1.92 1.85 2.00 1.91 0.57", "79 (In3Zn) 2.07 2.20 -2.14 -1.98 -2.32 -2.13 0.62", "80 (In2Zn2) 1.91 2.16 2.60 2.31 2.79 2.60 0.68", "81 (In4) 2.15 2.24 2.41 2.24 2.57 2.40 0.88", "82 (In2Zn2) 1.91 2.26 2.37 2.27 2.46 2.35 0.70", "83 (InGaZn) 1.93 2.08 3.50 3.23 3.69 3.49 0.50", "84 (In3) 2.02 2.18 5.49 5.00 5.82 5.49 0.56", "85 (Zn3) 1.90 1.95 3.65 3.43 3.80 3.64 0.98", "86 (In2Zn) 2.15 2.16 2.96 2.82 3.10 2.95 0.24", "87 (Ga2Zn2) 1.87 2.06 2.46 2.33 2.55 2.48 0.77", "88 (In2Zn) 2.00 2.09 4.63 4.30 4.90 4.63 0.87", "89 (GaZn3) 1.84 2.04 2.16 2.14 -2.23 2.16 0.98", "90 (Ga2Zn) 1.84 1.96 4.49 4.15 4.70 4.50 0.56", "91 (InGa2) 1.85 2.28 -3.70 -3.58 -3.79 -3.71 0.94", "92 (In2Zn2) 1.91 2.22 2.37 2.25 2.47 2.36 0.52", "93 (InGaZn2) 1.83 2.25 -2.51 -2.34 -2.63 -2.52 0.66", "94 (InGaZn2) 1.86 2.19 2.72 2.58 2.82 2.71 0.46", "95 (In4) 2.20 2.36 -2.45 -2.28 -2.62 -2.44 0.45", "96 (InGa2) 1.81 2.08 5.23 4.91 5.44 5.22 0.59", "97 (In2GaZn) 1.97 2.18 2.07 1.98 -2.14 2.06 1.00", "98 (InGaZn2) 1.97 2.19 3.64 3.50 3.71 3.64 0.36", "99 (In2Ga) 1.79 2.24 4.34 4.03 4.52 4.35 0.78", "100 (GaZn3) 1.90 2.13 1.89 1.89 1.95 1.90 0.55", "101 (In3) 2.05 2.15 5.69 5.28 6.00 5.69 0.25", "102 (In4) 2.09 2.63 -2.10 -1.89 -2.27 -2.10 0.88", "103 (Ga2Zn2) 1.85 2.36 2.60 2.44 2.71 2.61 0.58", "104 (In2GaZn) 1.88 2.23 4.44 4.15 4.64 4.44 0.56", "105 (In2Ga) 1.84 2.20 5.73 5.36 5.93 5.74 0.04", "106 (Ga2Zn) 1.85 1.99 3.78 3.58 3.91 3.80 0.42", "107 (In2GaZn) 1.90 2.36 -3.73 -3.63 -3.82 -3.71 0.69", "108 (InGaZn2) 1.93 2.11 2.18 2.06 2.23 2.17 0.36", "109 (In2GaZn) 1.87 2.26 2.98 2.84 3.12 2.97 0.85", "110 (InGaZn) 1.81 2.15 5.13 4.75 5.33 5.13 0.42", "111 (In2GaZn) 1.95 2.26 2.42 2.32 2.46 2.40 0.33", "112 (In3Zn) 2.11 2.22 3.32 3.10 3.50 3.31 0.20", "113 (In2Zn2) 2.02 2.14 -1.48 -1.41 -1.55 -1.48 0.64", "114 (Ga2Zn) 1.79 1.98 2.75 2.63 2.84 2.75 0.84", "115 (In3Ga) 1.89 2.28 2.11 2.01 2.20 2.11 0.83", "116 (In3Ga) 1.82 2.31 -2.33 -2.23 -2.41 -2.34 0.83", "117 (In3) 2.09 2.24 3.95 -3.74 4.20 3.96 0.98", "118 (InGaZn3) 1.95 2.46 2.61 2.48 2.73 2.62 0.82", "119 (In2Zn2) 1.95 2.23 1.95 1.88 2.05 1.95 0.79", "120 (In2Zn) 1.95 2.20 4.90 4.44 5.23 4.91 0.47", "121 (In2Zn2) 1.95 2.51 -3.80 -3.68 -3.86 -3.79 0.58", "122 (GaZn3) 1.94 2.07 -1.68 -1.62 -1.75 -1.67 0.54", "123 (GaZn3) 1.84 2.12 -2.71 -2.63 -2.82 -2.71 0.77", "124 (InGaZn2) 1.98 2.21 1.63 1.56 1.72 1.64 0.22", "125 (In3Zn) 2.01 2.20 -1.44 -1.46 -1.46 -1.43 0.93", "126 (InZn3) 1.91 2.15 2.49 2.34 2.62 2.49 0.90", "127 (In3Ga) 1.84 2.50 -4.50 -4.26 -4.69 -4.51 0.18", "128 (In3Zn) 2.00 2.61 3.24 2.96 3.44 3.24 0.40", "129 (In2Zn2) 1.99 2.22 3.56 3.32 3.75 3.54 0.67", "130 (In2GaZn) 1.88 2.32 3.12 3.00 3.21 3.11 0.89", "131 (In3Ga) 1.97 2.60 3.77 3.52 3.97 3.78 0.66", "132 (In2Ga) 1.83 2.09 5.44 5.02 5.69 5.45 0.29", "133 (In2Zn) 1.99 2.08 4.57 4.13 4.86 4.58 0.37", "134 (GaZn2) 1.80 2.01 3.22 3.05 3.37 3.22 0.94", "135 (In4) 2.15 2.35 -3.12 -2.96 -3.29 -3.09 0.53", "136 (In2Ga) 1.83 2.21 4.47 4.13 4.71 4.47 0.81", "137 (In2Zn) 1.97 2.13 4.02 3.85 4.19 4.00 0.37", "138 (Ga2Zn) 1.81 1.93 4.38 4.08 4.57 4.39 0.53", "139 (In3Zn) 1.97 2.35 2.88 2.63 3.11 2.88 0.21", "140 (In2Zn2) 1.93 2.22 -1.45 -1.32 -1.51 -1.45 0.59", "141 (In2Zn2) 2.06 2.23 2.68 2.45 2.85 2.69 0.84", "142 (GaZn3) 1.85 2.08 -2.82 -2.69 -2.93 -2.83 0.72", "143 (In3Ga) 1.90 2.24 -1.86 -1.78 -1.90 -1.86 0.54", "144 (InZn3) 1.99 2.24 -3.55 -3.33 -3.78 -3.55 0.44", "145 (InZn3) 1.94 2.32 -4.07 -3.73 -4.36 -4.06 0.39", "146 (InGaZn) 1.85 2.17 4.62 4.33 4.86 4.64 0.37", "147 (In2GaZn) 1.91 2.30 -1.92 -1.89 -1.99 -1.94 0.82", "148 (In2GaZn) 1.90 2.40 1.10 1.11 1.05 1.09 0.59", "149 (In2Zn2) 1.97 2.15 -1.63 -1.54 -1.73 -1.63 0.68", "150 (In3Ga) 2.08 2.25 1.93 1.76 2.08 1.93 0.84", "151 (In2GaZn) 1.92 2.23 -1.86 1.75 -2.00 -1.87 0.98", "152 (Ga2Zn2) 1.83 2.24 4.70 4.58 4.80 4.72 0.68", "153 (InZn3) 1.95 2.20 1.87 1.87 -1.92 1.86 0.94", "154 (InZn3) 1.95 2.22 -3.59 -3.47 -3.71 -3.57 0.62", "155 (In2Zn2) 1.94 2.20 -0.79 -0.76 -0.77 -0.77 0.36", "156 (Zn3) 1.90 1.94 2.92 2.62 3.10 2.92 0.18", "157 (In4) 2.12 2.17 1.10 1.05 1.12 1.09 0.03", "158 (In3Zn) 1.95 2.29 -2.35 -2.26 -2.48 -2.33 0.44", "159 (InZn3) 2.00 2.09 1.47 1.41 1.58 1.47 0.59", "160 (In3) 2.05 2.10 6.68 6.20 6.96 6.67 0.11"], "mean_size_of_C_Q_MHz": {"all": {"r²SCAN": 3.12, "LAK": 2.93, "HSE06": 3.26, "semicore r²SCAN": 3.12}, "the 28 with 3 metals": {"r²SCAN": 4.46, "LAK": 4.15, "HSE06": 4.68, "semicore r²SCAN": 4.47}, "the 62 with 4 metals": {"r²SCAN": 2.52, "LAK": 2.39, "HSE06": 2.63, "semicore r²SCAN": 2.51}}}, "run_times": ["r²SCAN ground state, with core levels and field gradients, in VASP (161 atoms): 564 s on 16 vCPUs (AMD EPYC).", "LAK ground state, with core levels and field gradients, in VASP (161 atoms): 985 s on 16 vCPUs (AMD EPYC).", "HSE06 ground state, with core levels and field gradients, in VASP (161 atoms): 2,397 s on 16 vCPUs (AMD EPYC).", "semicore r²SCAN ground state, with core levels and field gradients, in VASP (161 atoms): 2,690 s on 16 vCPUs (AMD EPYC)."]}